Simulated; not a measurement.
{"formula": "BaSrCu3AmO7", "space_group": "Pmm2", "property": "altermagnetism and spin splitting", "method": {"name": "r²SCAN+U (U = 3 eV on Cu)", "program": "dft", "known_error": "Its classing of a given order agreed with a second analysis for all 137 antiferromagnets in our tests, so it is as sure as the calculated order and structure."}, "notes": ["These values belong to the calculated collinear order, which may well not be the real one, and another order would have others.", "The values leave out spin–orbit coupling.", "The remaining notes are on the crystal's structure and ground state.", "Nearly all the compounds of Am from which the hull is built are copies of like elements' compounds, so a missing competing phase is likelier than usual.", "A partly filled 5f shell has several states in r²SCAN, and a calculation can end in one that is up to 0.1 eV per atom above the lowest, with another gap and another ranking of the magnetic orders. In our tests against measurement, r²SCAN bound trivalent americium too weakly, by about 0.8 eV for each Am atom, and tetravalent by 0.4. So it can make americium divalent where it really isn't.", "The moments on americium are the spins alone, without the orbital moment. In trivalent americium, the usual kind, the orbital moment cancels the spin, so americium may really have no moment.", "r²SCAN puts the filled 5f levels of americium too high and the empty ones too low, which can close a gap.", "r²SCAN+U can choose the wrong magnetic order, or give one to a crystal that really has none."], "caution": "The crystal's structure or ground state is in some doubt; see the notes after the results.", "structure": {"cell": {"a": 3.771, "b": 3.918, "c": 11.576}, "sites": [["Ba", "1a", 0, 0, 0], ["Sr", "1a", 0, 0, 0.3502], ["Cu", "1d", 0.5, 0.5, 0.1785], ["Cu", "1d", 0.5, 0.5, 0.5206], ["Cu", "1d", 0.5, 0.5, 0.8242], ["Am", "1a", 0, 0, 0.6714], ["O", "1b", 0, 0.5, 0.549], ["O", "1b", 0, 0.5, 0.795], ["O", "1c", 0.5, 0, 0.1841], ["O", "1c", 0.5, 0, 0.5462], ["O", "1c", 0.5, 0, 0.7951], ["O", "1d", 0.5, 0.5, 0.0168], ["O", "1d", 0.5, 0.5, 0.3386]], "relaxed_in": "r²SCAN+U (U = 3 eV on Cu)", "starting_structure": "a guess, made by putting other elements into another crystal's structure, with its cell estimated from like compounds, by learned potentials and a fit to DFT's volumes"}, "values": {"is_altermagnet": false, "largest_spin_moment_within_a_sphere_μB": 5.08}, "ground_state": {"method": "r²SCAN+U", "program": "dft", "energy_above_hull_meV_per_atom": 68, "magnetic_order": "antiferromagnetic"}, "notes_on_the_results": {"notes": ["In the calculated order, spins are opposed in half of the Am–Cu2 pairs at 3.23 Å and in half of the Am–Cu3 pairs at 3.24 Å. An element's sites are numbered as they come in the structure. The real crystal's pattern can be another.", "It isn't an altermagnet, since a translation takes one spin's atoms to the other's, which makes the two spins' bands the same at every k-point. None of the orders that were searched is one.", "The remaining notes are on the crystal's structure and ground state.", "One compound that might be among its lowest competing phases, Ba₈Sr₂Cu₁₅Am₅O₃₅ (structure by analogy, space group Pmm2, with 65 atoms in its primitive cell), went uncalculated, so the energy above the hull may be too low.", "The crystal comes out as a metal with its U, which suits insulators: a U favours moments, and an order of charges or orbitals that would open a gap can be missed."]}}